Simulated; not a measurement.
{"formula": "LuNi2B2C", "space_group": "I4/mmm", "property": "the elastic constants, and the bulk, shear and Young's moduli", "method": {"name": "small strains, starting from the crystal as relaxed in rVV10", "program": "VASP 6.6.1", "run_in": "rVV10", "as_run": ["VASP strained the relaxed crystal, in rVV10."], "in_general": "The cell is strained slightly along each independent direction, its atoms are relaxed, and the elastic constants are read from the stresses, in the ground state's own method and magnetic order. The moduli are Hill's means for a dense polycrystal at 0 K. They say how a perfect crystal gives at first, and nothing of when it yields or breaks. Our DFT code, VASP or ABINIT gives the forces and stresses, and our own scripts fit the constants to them. Outside our DFT code they also relax the atoms, and they correct VASP's stress for its cutoff."}, "notes": ["VASP strained the relaxed crystal, in rVV10."], "values": {"bulk_modulus_in_GPa": 186, "shear_modulus_in_GPa": 73, "Young's_modulus_in_GPa": 193}, "structure": {"cell": {"a": 3.494, "c": 10.57}, "sites": [["Lu", "2a", 0, 0, 0], ["Ni", "4d", 0, 0.5, 0.25], ["B", "4e", 0, 0, 0.3595], ["C", "2b", 0, 0, 0.5]], "relaxed_in": "rVV10", "starting_structure": "a calculated one from the Materials Project"}, "notes_on_the_results": {"notes": ["Elastic constants in GPa (atoms relaxed under strains of about 2%, x along a and y in the plane of a and b): C₁₁ = 272, C₁₂ = 156, C₁₃ = 129, C₃₃ = 301, C₄₄ = 53.9, C₆₆ = 135.", "A polycrystal, by Hill's mean: bulk modulus 186 GPa, shear modulus 72.7 GPa, Young's modulus 193 GPa, Poisson's ratio 0.33."]}, "run_times": {"this_calculation": ["The learned potential PET-OMat, finite-difference Hessian to precondition DFT's relaxation, 4 runs (6 atoms): 8 s each on 4 vCPUs (Intel Xeon), summing to 32 s.", "VASP, rVV10 relaxation in a fixed cell for the elastic constants, 4 runs (6 atoms, 19×19×19 k-mesh, 3 steps): 21 to 71 min each on 16 vCPUs (Intel Xeon), summing to 3.1 h.", "Together these used 49 vCPU-hours."]}}